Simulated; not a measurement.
{"formula": "AuSe4S2Cl2", "space_group": "P-1", "property": "Bader charges", "method": {"name": "r²SCAN+rVV10, with Bader's analysis of the density", "program": "our DFT code", "known_error": "In our tests on over 100 crystals, our DFT code's and VASP's mean charges of an element differed by 0.01 e in the median, and by about 0.3 e at most, in perchlorates, where our DFT code's match a calculation with all the electrons."}, "notes": ["A Bader charge is not an oxidation state: in a salt it's usually smaller, and in an alloy it also counts how the atoms share the space.", "Our own script averages the atoms' charges, and gives any maximum of the density on a bond between two like atoms of a non-metal or metalloid to those atoms.", "The values leave out spin–orbit coupling.", "The remaining notes are on the crystal's structure and ground state.", "Without a U, the gap in r²SCAN+rVV10 of a compound with moments on an open d shell can be several times too narrow.", "r²SCAN+rVV10 can choose the wrong magnetic order, or give one to a crystal that really has none."], "structure": {"cell": {"a": 4.227, "b": 7.592, "c": 7.885, "alpha": 67.12, "beta": 81.92, "gamma": 85.85}, "sites": [["Au", "1a", 0, 0, 0], ["Se", "2i", 0.1467, 0.2356, 0.4726], ["Se", "2i", 0.198, 0.7232, 0.2748], ["S", "2i", -0.0305, 0.4809, 0.2449], ["Cl", "2i", 0.4035, 0.8829, 0.8136]], "relaxed_in": "r²SCAN+rVV10", "starting_structure": "a calculated one, made by putting other elements into a structure from the Materials Project or the Crystallography Open Database and relaxing it with the learned potential PET-OMat"}, "values": {"mean_charges_e": {"Au": 0.45, "Se": 0.24, "S": -0.2, "Cl": -0.5}, "mean_basin_volumes_Å3": {"Au": 22.5, "Se": 24.3, "S": 27.1, "Cl": 28.2}}, "ground_state": {"method": "r²SCAN+rVV10", "program": "our DFT code", "energy_above_hull_meV_per_atom": 67, "magnetic_order": "antiferromagnetic"}, "run_times": {"this_property": ["Our DFT code, r²SCAN+rVV10 single point with Bader charges (18 atoms, 100 k-points, spin-polarised): 3.4 min on 16 vCPUs (Intel Xeon)."]}}